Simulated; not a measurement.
{"formula": "Na4Er3InO8", "space_group": "R-3m", "property": "refractive index and optical absorption", "method": {"name": "r²SCAN by independent particles, moved to HSE06's gap, without excitons, local fields, phonons or spin–orbit coupling", "program": "our DFT code", "known_error": "We have no test with 4f electrons held in the core, and in our tests on 54 other crystals with direct gaps over 1.2 eV, it missed the refractive index measured below the gap by 3% on average."}, "notes": ["The 4f electrons of Er are held in the core, so every transition from or to them is missing, and the real crystal can absorb light below these onsets.", "Spin–orbit coupling, which is left out, may lower the onsets.", "The remaining notes are on the crystal's structure and ground state.", "Er is calculated as trivalent, with its 4f electrons held in the core, so their moment and levels are left out. Its PAW file is pslibrary's, regenerated with an added f projector that was set by agreement with VASP.", "The gap in r²SCAN is usually too narrow, but the 4f levels that are left out, above all Pr's and Tb's, can really lie inside a wide gap, and make the real one narrower still."], "values": {"refractive_index_at_long_wavelengths": 1.82, "electronic_permittivity": 3.3, "refractive_index_at_589_nm": 1.85, "refractive_index_at_589_nm_by_polarisation": {"across c": 1.88, "along c": 1.79}, "birefringence_at_long_wavelengths": 0.085, "birefringence_at_589_nm": 0.092, "abbe_number": 38, "onset_of_direct_absorption_at_1_per_μm_eV": 4.6, "onset_above_band_gap_eV": 0.06, "onset_of_direct_absorption_at_10_per_μm_eV": 5.45, "direct_absorption_at_589_nm_per_μm": 0, "efficiency_of_an_ideal_solar_cell_0.5_μm_thick_by_direct_absorption_percent": 0.0}, "structure": {"cell": {"a": 6.647, "c": 16.471}, "sites": [["Na", "3a", 0, 0, 0], ["Na", "9e", 0.5, 0, 0], ["Er", "9d", 0.5, 0, 0.5], ["In", "3b", 0, 0, 0.5], ["O", "6c", 0, 0, 0.2367], ["O", "18h", 0.1653, 0.8347, 0.5715]], "relaxed_in": "r²SCAN", "starting_structure": "a calculated one from the Alexandria database"}, "ground_state": {"method": "r²SCAN", "program": "our DFT code", "energy_above_hull_meV_per_atom": 23, "magnetic_order_without_4f_moments": "none"}, "notes_on_the_results": {"notes": ["Every transition is moved up by 0.95 eV, which makes the least direct gap 4.60 eV, as in HSE06. The band gap in HSE06 is 4.55 eV, and without phonons nothing is absorbed between the two. The calculated cell is nearly 4 copies of a smaller one, whose bands it folds together, so the least direct gap here may be an indirect gap of that smaller cell.", "The transition across r²SCAN's least direct gap, at Γ in this cell's folded zone, is allowed: its Kane energy 2|p|²/m is 3.20 eV, as a mean over polarisations (4.8 across c and 0.00 along c). That is summed over the 2 transitions within about 0.03 eV of the lowest.", "Some polarisation reaches 1 per μm at 4.60 eV, and at 4.76 eV all of them do, a spread of 0.17 eV. By axis, it is first reached at 4.60 eV across c and 4.76 eV along c.", "Up to 12 eV, the mean ε₂, smoothed by 0.1 eV, has peaks of 3.5 at 7.4 eV and 4.2 at 9.1 eV.", "The onsets share the error of HSE06's gap. In our tests on crystals other than halides to which it gave 4 to 6 eV, HSE06 missed 14 measured band gaps by 0.4 eV on average, nearly always too narrow, and 28 edges of absorption by as much, either way."]}, "run_times": {"this_property": ["Our DFT code, HSE06 single point with band energies (16 atoms, 3×3×3 k-mesh, bands at 4 k-points): 33 s on 16 vCPUs (AMD EPYC).", "Our DFT code, r²SCAN single point with independent-particle optics (16 atoms, 108 k-points, 127 bands, k·p interpolation between the k-points): 37 s on 4 vCPUs (AMD EPYC).", "Our DFT code, r²SCAN single point with independent-particle optics (16 atoms, 108 k-points, 1 k-point for the optics, 43 empty bands): 10 s on 4 vCPUs (AMD EPYC).", "Together these used 12 vCPU-minutes."]}}